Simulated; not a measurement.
{"material": "amorphous C₉₅H₅ at 3.186 g/cm³", "family": "covalent amorphous films", "design": {"base": "C", "second": "H", "second_percent": 5, "third": null, "third_percent": 0, "fourth": null, "fourth_percent": 0, "packing": 94}, "nominal_atomic_percent": {"C": 95.0, "H": 5.0}, "method": "One cell of this glass, which learned potentials quenched from the melt and DFT then relaxed. One cell's values scatter about the glass's. Springs hindered gas molecules from forming while it was hot, and where there is Si they also hinder any O from bonding to C or H. The density is an input. So fast a quench leaves far more dangling bonds than a real film has, and the composition may really crystallise or unmix. VASP then calculated the cells in r²SCAN+rVV10 at one k-point, without spin. A cell counts as relaxed if no force is over 0.15 eV/Å. A learned potential proposes how the ions follow a strain or a field, and directions in which it slides are pinned. That can leave one cell's modulus a fifth too high. The moduli are Voigt's averages, an upper bound. Neighbours are counted within 0.4 Å of the sum of their covalent radii but not across four-membered rings, and their means are over the atoms other than hydrogen. The mean bond length averages each kind of bond's median, and leaves out bonds to hydrogen. The formation energy is from the elements' crystals and molecules, whose runs had their own cutoff and k-meshes, with no correction. The electrons' responses are plain r²SCAN's. The spectrum is of independent electrons on a finer mesh, with the empty bands raised by HSE06's shift. The index is at 633 nm, from ε∞ in a finite field, with that spectrum's dispersion. A defect's absorption can pull a cell's index below √ε∞.", "check_against_measurements": {"summary": "Against measurements on deposited films, at their measured densities, this method's mean error, and its root-mean-square error in a change, were: Young's modulus 15% high and 31% (9 cases, and 4 with no value); index 31% high and 76% (10 cases, and 7 with no value); dielectric constant κ 4% low and 23% (13 cases, and 1 with no value). Over amorphous materials of all sorts, they were 1% high and 2% for 50 bond lengths, and 1% high and 13% for 53 coordination numbers. The index did no better than predicting no change. No formation energy or thermal conductivity was compared.", "properties": {"Young's modulus": {"bar": "missed, with an error in a change of 31%, against a bar of 22% and 143% for predicting no change", "least_change_taken_as_resolved": "37%"}, "dielectric constant κ": {"bar": "missed, with an error in a change of 23%, against a bar of 15% and 40% for predicting no change", "least_change_taken_as_resolved": "27%"}, "mean bond length": {"bar": "missed, with an error in a change of 2.7% among films, against a bar of 2% and 22% for predicting no change", "least_change_taken_as_resolved": "4%"}, "mean coordination number": {"bar": "missed, with an error in a change of 13% (15% among films), against a bar of 10% and 69% for predicting no change", "least_change_taken_as_resolved": "17%"}}, "failed": {"refractive index": "an error in a change of 76%, against a bar of 3.5% and 18% for predicting no change"}}, "atoms_in_the_cell": {"C": 100, "H": 6}, "density_g_per_cm3": 3.186, "youngs_modulus_gpa": 804.692, "mean_coordination": 3.84, "mean_bond_length_angstrom": 1.532, "formation_energy_ev_per_atom": 0.501, "pressure_gpa": 9.368, "bulk_modulus_gpa": 364.392, "shear_modulus_gpa": 355.446, "failures": [], "structure_from_the_learned_potential": {"cubic_cell_side_angstrom": 8.569, "positions_angstrom": {"C": [[6.268, 8.567, 0.307], [5.93, 2.074, 4.079], [2.821, 6.919, 3.795], [6.56, 7.058, 3.643], [0.227, 6.544, 4.149], [5.362, 4.711, 8.149], [1.999, 2.684, 0.498], [8.045, 3.852, 4.584], [4.376, 2.568, 1.254], [8.18, 5.429, 8.039], [8.24, 7.611, 2.042], [0.807, 0.631, 0.128], [4.217, 6.988, 5.661], [5.572, 3.471, 6.032], [3.262, 4.892, 5.323], [3.185, 4.821, 0.765], [0.034, 0.66, 5.32], [8.252, 3.254, 1.702], [0.179, 7.916, 0.723], [6.058, 8.045, 4.387], [4.266, 5.534, 1.53], [8.243, 1.421, 7.955], [7.713, 7.594, 7.028], [6.298, 2.314, 5.494], [0.606, 2.321, 3.262], [3.88, 0.809, 8.364], [2.988, 5.211, 6.888], [1.884, 1.964, 2.69], [4.043, 1.227, 2.089], [2.365, 5.562, 4.288], [3.457, 7.755, 4.643], [6.91, 1.521, 0.256], [5.856, 4.49, 3.786], [0.635, 3.382, 0.426], [7.959, 4.643, 5.909], [6.011, 2.18, 7.858], [1.703, 5.541, 0.89], [3.676, 3.0, 3.689], [4.156, 2.794, 6.113], [7.359, 4.721, 3.582], [2.827, 7.664, 1.367], [0.663, 5.459, 6.16], [5.195, 0.425, 2.446], [5.196, 0.356, 6.525], [1.41, 3.185, 6.793], [3.258, 1.527, 3.436], [3.743, 3.052, 7.52], [1.705, 4.512, 3.279], [6.895, 5.646, 5.589], [7.457, 7.617, 8.501], [6.77, 7.071, 2.209], [8.369, 1.522, 4.302], [3.909, 1.161, 5.989], [1.132, 5.996, 4.93], [5.73, 0.681, 3.666], [7.37, 2.503, 4.593], [4.287, 6.979, 1.08], [1.879, 7.291, 7.581], [7.4, 6.091, 4.264], [3.837, 4.485, 7.906], [7.656, 4.038, 7.242], [0.081, 2.892, 7.631], [1.564, 4.677, 7.089], [2.817, 1.038, 7.245], [4.479, 5.6, 5.322], [1.743, 7.005, 0.489], [0.661, 6.851, 2.789], [3.292, 6.709, 7.091], [7.09, 6.182, 0.129], [4.532, 7.021, 8.127], [4.965, 8.445, 7.941], [0.881, 5.366, 2.263], [6.188, 3.647, 7.423], [5.62, 7.888, 1.59], [0.883, 4.8, 8.515], [7.981, 4.719, 2.182], [3.492, 0.614, 4.641], [6.962, 2.416, 1.529], [5.669, 4.815, 5.264], [5.237, 3.212, 3.353], [0.285, 6.54, 7.087], [6.328, 1.303, 6.565], [1.846, 1.385, 1.178], [0.876, 3.519, 4.168], [2.045, 7.532, 2.755], [3.238, 3.417, 5.105], [5.541, 7.711, 5.76], [1.742, 0.146, 7.574], [1.772, 2.959, 5.317], [6.492, 6.766, 6.508], [4.571, 2.151, 8.394], [5.557, 4.742, 1.193], [6.842, 5.624, 1.477], [2.607, 3.426, 2.683], [7.767, 0.584, 6.632], [3.063, 3.443, 1.296], [5.798, 6.133, 7.803], [5.574, 3.26, 1.809], [3.126, 0.566, 1.096], [2.421, 2.476, 7.627]], "H": [[0.865, 8.539, 5.295], [5.37, 5.301, 3.286], [1.791, 1.889, 5.198], [1.816, 8.541, 3.064], [7.021, 1.708, 2.329], [4.006, 5.514, 2.578]]}}, "structure_relaxed_by_dft": {"cubic_cell_side_angstrom": 8.569, "positions_angstrom": {"C": [[6.272, 8.567, 0.312], [5.93, 2.082, 4.079], [2.853, 6.907, 3.787], [6.568, 7.062, 3.649], [0.23, 6.554, 4.149], [5.362, 4.712, 8.148], [2.003, 2.682, 0.498], [8.044, 3.847, 4.589], [4.366, 2.569, 1.253], [8.184, 5.423, 8.04], [8.243, 7.61, 2.044], [0.799, 0.648, 0.141], [4.199, 6.992, 5.686], [5.568, 3.475, 6.037], [3.252, 4.894, 5.321], [3.184, 4.822, 0.768], [0.044, 0.654, 5.339], [8.242, 3.264, 1.69], [0.2, 7.927, 0.721], [6.067, 8.054, 4.383], [4.268, 5.538, 1.532], [8.231, 1.438, 7.968], [7.718, 7.603, 7.029], [6.288, 2.312, 5.489], [0.608, 2.308, 3.276], [3.874, 0.799, 8.359], [2.991, 5.212, 6.884], [1.89, 1.958, 2.692], [4.056, 1.243, 2.077], [2.352, 5.568, 4.304], [3.442, 7.765, 4.659], [6.907, 1.531, 0.262], [5.856, 4.496, 3.781], [0.638, 3.382, 0.428], [7.952, 4.643, 5.916], [6.007, 2.185, 7.864], [1.714, 5.535, 0.895], [3.681, 2.999, 3.691], [4.155, 2.79, 6.115], [7.365, 4.724, 3.584], [2.835, 7.656, 1.359], [0.649, 5.449, 6.155], [5.224, 0.44, 2.425], [5.199, 0.356, 6.532], [1.409, 3.181, 6.791], [3.274, 1.529, 3.428], [3.74, 3.053, 7.519], [1.703, 4.504, 3.282], [6.889, 5.65, 5.593], [7.467, 7.619, 8.502], [6.782, 7.072, 2.217], [8.374, 1.511, 4.307], [3.919, 1.162, 5.991], [1.122, 5.986, 4.928], [5.733, 0.686, 3.654], [7.37, 2.497, 4.587], [4.294, 6.981, 1.082], [1.83, 7.271, 7.565], [7.399, 6.093, 4.27], [3.838, 4.486, 7.907], [7.656, 4.051, 7.254], [0.081, 2.9, 7.637], [1.568, 4.673, 7.086], [2.815, 1.031, 7.248], [4.466, 5.618, 5.282], [1.734, 7.013, 0.491], [0.675, 6.833, 2.787], [3.299, 6.707, 7.091], [7.087, 6.185, 0.132], [4.535, 7.021, 8.132], [4.971, 8.449, 7.946], [0.89, 5.358, 2.263], [6.188, 3.651, 7.427], [5.624, 7.887, 1.587], [0.892, 4.798, 8.523], [7.98, 4.721, 2.181], [3.507, 0.611, 4.64], [6.953, 2.424, 1.529], [5.665, 4.821, 5.258], [5.234, 3.219, 3.353], [0.319, 6.558, 7.08], [6.326, 1.306, 6.57], [1.845, 1.383, 1.176], [0.881, 3.511, 4.171], [2.065, 7.521, 2.746], [3.241, 3.414, 5.104], [5.547, 7.712, 5.765], [1.698, 0.158, 7.531], [1.776, 2.953, 5.321], [6.497, 6.771, 6.511], [4.566, 2.153, 8.39], [5.556, 4.744, 1.196], [6.843, 5.622, 1.484], [2.603, 3.414, 2.685], [7.769, 0.592, 6.648], [3.064, 3.442, 1.296], [5.803, 6.137, 7.805], [5.569, 3.262, 1.811], [3.131, 0.559, 1.094], [2.418, 2.471, 7.626]], "H": [[0.819, 8.47, 5.282], [5.384, 5.306, 3.271], [1.794, 1.88, 5.202], [1.837, 8.532, 3.057], [7.01, 1.716, 2.334], [3.996, 5.531, 2.584]]}}, "run_times": ["melt and quenches on learned NEPs in LAMMPS, and an anneal on PET-MAD-S 1.6, 6 runs (101 to 106 atoms): 3,753 to 7,842 s each on 4 vCPUs (AMD EPYC, Intel Xeon).", "r²SCAN+rVV10 relaxation in VASP, 6 runs (101 to 106 atoms): 206 to 753 s each on 16 vCPUs (AMD EPYC, Intel Xeon).", "a step, with no result, 4 runs: 42 to 2,665 s each on 16 vCPUs (AMD EPYC, Intel Xeon).", "r²SCAN+rVV10 elastic constants in VASP, 6 runs (101 to 106 atoms): 373 to 940 s each on 16 vCPUs (AMD EPYC, Intel Xeon).", "HSE06 levels in VASP, 4 runs (101 to 106 atoms): 57 to 653 s each on 16 vCPUs (AMD EPYC).", "r²SCAN optical spectrum in VASP, 4 runs (101 to 106 atoms): 250 to 441 s each on 16 vCPUs (AMD EPYC)."]}